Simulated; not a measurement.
{"formula": "PbPu(BO3)2", "space_group": "R-3", "property": "refractive index and optical absorption", "method": {"name": "r²SCAN by independent particles, moved to HSE06's gap, without excitons, local fields, phonons or spin–orbit coupling", "program": "dft", "known_error": "We have no test on magnets, and in our tests on 54 other crystals with direct gaps over 1.2 eV, it missed the refractive index measured below the gap by 3% on average."}, "notes": ["Spin–orbit coupling, which is left out, splits a partly filled f shell, and may change the gap and this spectrum markedly.", "The onsets share the error of HSE06's gap. We have no test on such magnets, and in our tests on four magnetic dioxides of actinides HSE06 missed the measured gap by 0.3 eV on average.", "Coordinates of k are in the reciprocal axes of the conventional cell.", "The remaining notes are on the crystal's structure and ground state.", "A partly filled 5f shell has several states in r²SCAN, and a calculation can end in one that is up to 0.1 eV per atom above the lowest, with another gap and another ranking of the magnetic orders.", "r²SCAN puts the filled 5f levels of plutonium too high and the empty ones too low, so the real gap may be much wider than r²SCAN's, as it was by 1.5 to 2 eV in our tests of three dioxides.", "r²SCAN can choose the wrong magnetic order, or give one to a crystal that really has none."], "caution": "Some of these results are doubtful; see the notes after them.", "structure": {"cell": {"a": 5.121, "c": 17.763}, "sites": [["Pb", "3a", 0, 0, 0], ["Pu", "3b", 0, 0, 0.5], ["B", "6c", 0, 0, 0.2438], ["O", "18f", 0.0362, 0.2852, 0.2439]], "relaxed_in": "r²SCAN", "starting_structure": "a calculated one from the Alexandria database"}, "values": {"refractive_index_at_long_wavelengths": 1.97, "electronic_permittivity": 3.89, "refractive_index_at_589_nm": 2.04, "refractive_index_at_589_nm_by_polarisation": {"across c": 2.06, "along c": 1.99}, "birefringence_at_long_wavelengths": 0.058, "birefringence_at_589_nm": 0.065, "abbe_number": null, "onset_of_direct_absorption_at_1_per_μm_eV": 2.72, "onset_above_band_gap_eV": 0.12, "onset_of_direct_absorption_at_10_per_μm_eV": 3.98, "direct_absorption_at_589_nm_per_μm": 0, "efficiency_of_an_ideal_solar_cell_0.5_μm_thick_by_direct_absorption_percent": 7.1}, "ground_state": {"method": "r²SCAN", "program": "dft", "energy_above_hull_meV_per_atom": 64, "magnetic_order": "ferromagnetic", "kind_of_order_is_decided_in_this_method": false}, "notes_on_the_results": {"notes": ["Every transition is moved up by 1.40 eV, which makes the least direct gap 2.71 eV, as in HSE06. The band gap in HSE06 is 2.60 eV, and without phonons nothing is absorbed between the two.", "The transition across r²SCAN's least direct gap, at the zone-boundary point k = (0.5, 0, 0.5), is forbidden or nearly so: its Kane energy 2|p|²/m is under 0.01 eV. No transition at that point up to 3.0 eV higher has a mean Kane energy of 1 eV.", "Up to 10 eV, the mean ε₂, smoothed by 0.1 eV, has 6 peaks, of which the lowest in energy and the most prominent are 0.74 at 3.6 eV, 1.6 at 5.0 eV, 4.6 at 7.8 eV and 4.7 at 8.8 eV.", "The mean index rises by 0.0691 from 656 to 486 nm, for an Abbe number of 15.0, which doesn't count, since the crystal absorbs at or near those wavelengths.", "Sunlight (AM1.5G) offers 5.0 mA/cm² above the band gap of 2.60 eV, of which a film 500 nm thick on a mirror, with no reflection at its front, absorbs 3.3 by direct transitions. With only the radiative loss of a perfect absorber with that gap, a film's efficiency would be 7.1%. That is as uncertain as the absorption near the edge.", "The shift exceeds the gap that it corrects, so the strength of the absorption near the edge is uncertain. Where that absorption is strong, the index is uncertain too, even at long wavelengths. In a magnet one shift for all transitions is crude, and those within an ion's own shell, which colour many such crystals, are missing. With Pb and Pu, spin–orbit coupling could lower the edge by anything from almost nothing to about 1.2 eV, and no value from this spectrum is corrected for that. If p, d or f levels of Pb and Pu form a band edge, spin–orbit coupling mixes them, which can brighten a weak or forbidden transition, though not one that parity forbids. r²SCAN misplaces the f levels of Pu, so the transitions from or to them are unreliable.", "The remaining notes are on the crystal's structure and ground state.", "The ground state's moments on plutonium are the spins alone, without the orbital moments that spin–orbit coupling brings. The real moments on plutonium, and their order, may be quite different, or they may vanish.", "The magnetic order is undecided, since the lowest states are too close to rank with confidence.", "The gap depends on the order: in r²SCAN and on the same k-points, another state, with opposed spins and no net moment, has a gap that is 0.09 eV wider."]}, "run_times": {"this_property": ["HSE06 single point, 2 runs (10 atoms, 4×4×4 k-mesh, spin-polarised): 84 s to 1.8 min each on 16 vCPUs (Intel Xeon).", "PBEsol+U single point, 2 runs (10 atoms, 25 k-points, spin-polarised): 4 s each on 4 vCPUs (Intel Xeon).", "PBEsol+U search for the lowest filling of the orbitals (10 atoms, 25 k-points, spin-polarised, light settings): 45 s on 4 vCPUs (Intel Xeon).", "r²SCAN single point with independent-particle optics, 2 runs (10 atoms, 8×8×8 k-mesh, spin-polarised): 38 s (1 k-point for the optics, 26 empty bands) and 2.6 min (42 empty bands, k·p interpolation between the k-points) on 16 vCPUs (Intel Xeon).", "Together these used 1.8 vCPU-hours."]}}